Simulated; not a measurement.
{"formula": "Ca3Ge0.762Pb0.238O", "space_group": "Pm-3m", "property": "random alloy", "of": {"alloy": "Ca3Ge1-xPbxO", "x": 0.238}, "method": {"name": "r²SCAN on a special quasirandom cell of 105 atoms, at 0 K and without the entropy of mixing; the gap is HSE06's without spin–orbit coupling, self-consistent on one k-point, plus what a dense mesh adds in the end members, and with degenerate band edges averaged", "program": "The DFT code, and icet 4.0 for the arrangement", "known_error": "In our tests on 56 compounds of Tl, Pb or Bi, HSE06 without spin–orbit coupling missed the measured gap by 0.5 eV on average, and was usually too wide; in 15 alloys, mostly of tetrahedral semiconductors, its bowing was 0.2 eV off on average."}, "notes": ["In our tests two codes' mixing energies differed by up to 1.3 meV per atom, which here would be 0.04 eV in the interaction parameter.", "The distances are means over each shared site's 12 nearest atoms."], "caution": "Some of these results are doubtful; see the notes after them.", "structure": {"cell": {"a": 4.736}, "sites": [["Ca", "3c", 0, 0.5, 0.5], [{"Ge": 0.762, "Pb": 0.238}, "1a", 0, 0, 0], ["O", "1b", 0.5, 0.5, 0.5]], "relaxed_in": "r²SCAN", "starting_structure": "one between the relaxed Ca3GeO and Ca3PbO, both begun in the structure of Ca3GeO, which is a calculated one from the Materials Project"}, "values": {"band_gap_eV": 0.46, "band_gap_with_spin_orbit_eV": null, "gap_type": "direct", "valence_top_at": "Γ", "conduction_bottom_at": "Γ", "bowing_at_this_x_eV": 0.01, "end_members_gaps_in_this_structure_eV": {"Ca3GeO": 0.48, "Ca3PbO": 0.41}, "mixing_energy_meV_per_atom": 2.8, "interaction_parameter_eV_per_shared_site": 0.077, "formation_energy_eV_per_atom": -1.744, "density_g_per_cm3": 3.77, "volume_Å3_per_atom": 21.24, "volume_above_vegards_law_percent": 0.0, "mean_nearest_neighbour_distances_Å": {"Ca–Ge": 3.34, "Ca–Pb": 3.38}}, "ground_state": {"method": "r²SCAN", "program": "dft", "energy_above_hull_meV_per_atom": 3}, "notes_on_the_results": {"notes": ["The gap with spin–orbit coupling has no value, since the coupling may have inverted r²SCAN's bands, whose gap is 0.23 eV without it. Taken as it stands, the coupling's change of −0.15 eV would give 0.31 eV.", "By a learned potential, Ca3GeO would distort in this structure and gain 2 meV per atom. Its energy and volume leave that out, while the alloy's cell was free to distort, so the mixing energy may be too low, and the departure from Vegard's law may be the distortion's.", "The structure is the supercell's average, in Ca3GeO's symmetry, and the atoms lie up to 0.09 Å from its sites. A learned potential took the relaxation's first steps, and DFT finished it.", "The formation energy is relative to fcc Ca, diamond Ge, fcc Pb and O₂ molecules."]}, "run_times": {"this_property": ["r²SCAN single point, 4 runs (5 atoms): from 4 s (108 k-points, light settings) to 6 s (500 k-points) on 4 vCPUs (AMD EPYC), summing to 21 s.", "r²SCAN relaxation (5 atoms, 256 k-points, 3 steps): 6 s on 4 vCPUs (AMD EPYC).", "r²SCAN single point with band energies, 4 runs (5 atoms, 256 k-points): from 5 s (bands at 2 k-points) to 8 s (bands at 55 k-points) on 4 vCPUs (AMD EPYC), summing to 23 s.", "The learned potential PET-MAD, first guess at the structure, which DFT may not use (5 atoms): 12 s on 4 vCPUs (AMD EPYC).", "r²SCAN single point, 6 runs (5 atoms): from 3 s (5×5×5 k-mesh, light settings) to 9 s (168 k-points) on 4 vCPUs, summing to 35 s.", "r²SCAN relaxation (5 atoms, 256 k-points, 4 steps): 8 s on 4 vCPUs (AMD EPYC).", "r²SCAN relaxation (105 atoms, 2×2×2 k-mesh, 5 steps): 2.7 min on 16 vCPUs (AMD EPYC).", "r²SCAN single point with band energies, 6 runs (5 atoms): from 4 s (256 k-points, bands at 3 k-points) to 8 s (256 k-points, bands at 72 k-points) on 4 vCPUs, summing to 32 s.", "r²SCAN single point with band energies (105 atoms, 1 k-point, bands at 1 k-point): 27 s on 16 vCPUs (AMD EPYC).", "The learned potential PET-MAD, relaxations of the shaken end members, with the choice of their supercell (105 atoms): 3.0 min on 4 vCPUs (AMD EPYC).", "HSE06 single point with band energies, 4 runs (5 atoms, bands at 1 k-point): from 6 s to 16 s (both of those: 128 k-points) on 16 vCPUs (AMD EPYC), summing to 39 s.", "icet and the learned potential PET-MAD, search for a special quasirandom structure, and its relaxation to start DFT from (105 atoms): 1.9 min on 4 vCPUs (AMD EPYC).", "r²SCAN+SOC single point with band energies, 2 runs (5 atoms, 21 k-points, bands at 1 k-point): 7 to 9 s each on 4 vCPUs.", "r²SCAN+SOC single point with band energies (105 atoms, 1 k-point, bands at 1 k-point): 2.5 min on 16 vCPUs (Intel Xeon).", "HSE06 single point with unfolded bands (105 atoms, 1 k-point, bands at 1 k-point): 17 min on 32 vCPUs (AMD EPYC).", "Together these used 11 vCPU-hours.", "Its runs, timed or not, include those on its pure end members."]}}